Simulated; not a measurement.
{"formula": "DyCuS2", "space_group": "Pnma", "property": "electric field gradients and quadrupole couplings", "method": {"name": "r²SCAN", "program": "our DFT code", "known_error": "In our tests on 74 crystals, 83 quadrupole couplings of various elements lay typically 10% from the measured ones, and within 25% four times in five, though small ones can be far off."}, "notes": ["The gradients are for atoms at rest. Vzz is the tensor's principal value of largest size. A coupling is the size of eQVzz/h, for the isotope's tabulated quadrupole moment Q (Stone, IAEA, INDC(NDS)-0833, 2021). A site's number counts its element's sites in the structure's order.", "Any hyperfine field from the 4f moments of Dy is left out.", "The remaining notes are on the crystal's structure and ground state.", "Dy is calculated as trivalent, with its 4f electrons held in the core, so their moment and levels are left out. Its PAW file is pslibrary's, regenerated with an added f projector that was set by agreement with VASP.", "r²SCAN puts Cu's and Ag's filled d levels too high, so such a compound's gap is typically 0.6 to 1.1 eV too narrow, and can close."], "values": {"sites": {"Dy": {"Vzz_1e21_V_per_m2": null}, "Cu": {"Vzz_1e21_V_per_m2": -2.98, "asymmetry": 0.02, "Vzz_axis": "towards a neighbouring S", "isotope": "63Cu", "quadrupole_coupling_size_MHz": 15.9, "highest_NQR_line_MHz": 7.93}, "S1": {"Vzz_1e21_V_per_m2": 4.62, "asymmetry": 0.22, "isotope": "33S", "quadrupole_coupling_size_MHz": 7.75, "highest_NQR_line_MHz": 3.91}, "S2": {"Vzz_1e21_V_per_m2": -5.04, "asymmetry": 0.18, "isotope": "33S", "quadrupole_coupling_size_MHz": 8.46, "highest_NQR_line_MHz": 4.25}}}, "structure": {"cell": {"a": 13.416, "b": 3.94, "c": 6.238}, "sites": [["Dy", "4c", 0.1342, 0.25, 0.0013], ["Cu", "4c", 0.4567, 0.25, 0.124], ["S", "4c", 0.2973, 0.25, 0.2565], ["S", "4c", 0.4607, 0.25, 0.7467]], "relaxed_in": "r²SCAN", "starting_structure": "a measured one from the Crystallography Open Database"}, "ground_state": {"method": "r²SCAN", "program": "our DFT code", "energy_above_hull_meV_per_atom": 0, "magnetic_order_without_4f_moments": "none"}, "notes_on_the_results": {"notes": ["In 10²¹ V/m², Vzz comes out as −2.22 (asymmetry 0.44) at Dy. That isn't given as a value, since the 4f electrons are frozen as a round shell, which leaves out their own gradient.", "Among the atoms of Cu, Vzz lies along 2 different directions.", "By Löwdin's projections, Cu's d orbitals hold 9.79 electrons, and dxy + dx²−y² − (dxz + dyz)/2 − dz² is −0.01, with z along the axis of Vzz. These counts move charge from anions to cations, so they compare only between sites with like neighbours, and to about 0.03 electron. A positive imbalance makes Vzz more positive, but uneven p orbitals, which aren't counted, often outweigh it."]}, "run_times": {"this_property": ["Our DFT code, r²SCAN single point with electric field gradients (16 atoms, 112 k-points): 25 s on 4 vCPUs (AMD EPYC).", "Our DFT code, r²SCAN single point (16 atoms, 112 k-points): 34 s on 4 vCPUs (AMD EPYC).", "Together these used 3.9 vCPU-minutes."]}}